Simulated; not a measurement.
{"formula": "TiTaCrIr", "space_group": "F-43m", "property": "relaxed structure and formation energy", "method": {"name": "r²SCAN", "program": "our DFT code", "known_error": "On alloys and other crystals with few anions or none in our tests, it missed measured formation enthalpies by 0.05 eV per atom and volumes by 1.5% on average. Its competing phases and elements may have used any of our builds. Put on one zero, their energies agreed within 0.13 meV per atom in nine of ten, but about one magnetic run in fifty ended in another state."}, "notes": ["A learned potential took the relaxation's first steps, and DFT finished it. No distortion of lower symmetry was looked for, except any that an order of spins or orbitals brings, so the crystal may be unstable against one.", "The values with spin–orbit coupling rest on a further run, with no atom moved. All the others leave it out. In our tests on six compounds, our DFT code and VASP differed by 0.01 eV per atom on average in the coupling's effect on the formation energy.", "The hull is built from a list of measured and predicted phases of these elements, in the same method. Most of those were relaxed by a learned potential and then loosely by DFT, which in a few left the potential's cell as it was.", "In our tests the cohesive energies of 22 transition metals missed by 0.4 eV per atom on average, and a compound carries its elements' errors in proportion.", "The states at the Fermi level are averaged over about 0.1 eV.", "Our list of phases has no other structure of this formula, so none was compared.", "r²SCAN puts the magnetic metals Cr, Fe and Co too low in energy beside many of their compounds, so one that has been made can seem unstable, most of all where that element is among its competing phases. In our tests, the formation energies of CoSb, Co₂P, Zr₂Co, HfCo₂, FeGe, FeSi and Cr₃Si lay about 0.1 to 0.2 eV per atom above measured ones, but those of Pt's alloys with Cr or Fe (CrPt₃, FePt, FePt₃ and Fe₃Pt) lay about as far below."], "structure": {"cell": {"a": 6.186}, "sites": [["Ti", "4a", 0, 0, 0], ["Ta", "4b", 0.5, 0.5, 0.5], ["Cr", "4c", 0.25, 0.25, 0.25], ["Ir", "4d", 0.75, 0.75, 0.75]], "relaxed_in": "r²SCAN", "before_relaxation": {"source": "a calculated one from the Alexandria database", "space_group": "F-43m", "cell": {"a": 6.219}, "sites": [["Ti", "4a", 0, 0, 0], ["Ta", "4b", 0.5, 0.5, 0.5], ["Cr", "4c", 0.25, 0.25, 0.25], ["Ir", "4d", 0.75, 0.75, 0.75]]}}, "values": {"formation_energy_eV_per_atom": -0.492, "energy_above_hull_meV_per_atom": 55, "cohesive_energy_eV_per_atom": 6.3, "band_gap_eV": 0.0, "states_at_fermi_level_per_eV_per_atom": 0.22, "unenhanced_sommerfeld_coefficient_mJ_per_K2_per_mol_of_atoms": 0.53, "density_g_per_cm3": 13.27, "volume_Å3_per_atom": 14.8, "magnetic_order": "none", "formation_energy_with_spin_orbit_eV_per_atom": -0.505, "band_gap_with_spin_orbit_eV": 0.0, "states_at_fermi_level_with_spin_orbit_per_eV_per_atom": 0.22, "dimensions_of_bonding": 3, "is_polar": false, "nearest_neighbours_Å": {"Ta–Cr": 2.68, "Ti–Cr": 2.68, "Ti–Ir": 2.68}, "neighbours": {"Ti": "4 Cr at 2.68 Å, 4 Ir at 2.68 Å and 6 Ta at 3.09 Å", "Ta": "4 Cr at 2.68 Å, 4 Ir at 2.68 Å and 6 Ti at 3.09 Å", "Cr": "4 Ta at 2.68 Å, 4 Ti at 2.68 Å and 6 Ir at 3.09 Å", "Ir": "4 Ti at 2.68 Å, 4 Ta at 2.68 Å and 6 Cr at 3.09 Å"}, "lowest_mixture_of_other_formulas": [{"formula": "Ti3CrIr2", "space_group": "Cmmm", "share_of_atoms": 0.5, "formation_energy_eV_per_atom": -0.731, "structure_is_by_analogy": true}, {"formula": "Ta3Ir", "space_group": "Pm-3n", "share_of_atoms": 0.333, "formation_energy_eV_per_atom": -0.542, "structure_is_by_analogy": true}, {"formula": "Cr", "share_of_atoms": 0.167}], "energy_above_that_mixture_meV_per_atom": 55}, "notes_on_the_results": {"notes": ["The formation energy is relative to ω-Ti (lower in r²SCAN than its usual form), bcc Ta, antiferromagnetic bcc Cr and fcc Ir.", "No lower state came from starting with parallel or opposed spins.", "Its electrons could fill whole bands, but these overlap the next by at least 0.83 eV."]}, "run_times": {"relaxation_and_ground_state": ["The learned potential PET-OMat, first guess at the structure, which DFT may not use (4 atoms): 11 s on 4 vCPUs (AMD EPYC).", "Our DFT code, r²SCAN single point, 11 runs: from 5 s (4 atoms, 8×8×8 k-mesh, light settings) to 57 s (16 atoms, 128 k-points, spin-polarised, light settings) on 4 vCPUs, summing to 3.1 min.", "Our DFT code, r²SCAN relaxation, 2 runs (4 atoms): 6 s (9×9×9 k-mesh, 3 steps) and 17 s (15×15×15 k-mesh, 4 steps) on 4 vCPUs (AMD EPYC).", "Our DFT code, r²SCAN single point with band energies (4 atoms, 9×9×9 k-mesh, bands at 132 k-points): 10 s on 4 vCPUs (AMD EPYC).", "Our DFT code, r²SCAN single point with density of states (4 atoms, 13×13×13 k-mesh): 10 s on 4 vCPUs (AMD EPYC).", "Our DFT code, r²SCAN+SOC single point with density of states (4 atoms, 13×13×13 k-mesh): 14 s on 16 vCPUs (AMD EPYC).", "Together these used 20 vCPU-minutes."]}}